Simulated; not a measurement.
{"formula": "BaS2", "space_group": "C2/c", "property": "Bader charges", "method": {"name": "r²SCAN+rVV10, with Bader's analysis of the density", "program": "our DFT code", "known_error": "In our tests on over 100 crystals, our DFT code's and VASP's mean charges of an element differed by 0.01 e in the median, and by about 0.3 e at most, in perchlorates, where our DFT code's match a calculation with all the electrons."}, "notes": ["A Bader charge is not an oxidation state: in a salt it's usually smaller, and in an alloy it also counts how the atoms share the space.", "Our own script averages the atoms' charges, and gives any maximum of the density on a bond between two like atoms of a non-metal or metalloid to those atoms.", "The remaining notes are on the crystal's structure and ground state.", "The gap in r²SCAN+rVV10 is typically 20 to 30% too narrow, by our tests."], "caution": "The crystal's structure or ground state is in some doubt; see the notes after the results.", "values": {"mean_charges_e": {"Ba": 1.49, "S": -0.75}, "mean_basin_volumes_Å3": {"Ba": 26.9, "S": 30.3}}, "structure": {"cell": {"a": 9.304, "b": 4.742, "c": 9.024, "beta": 118.33}, "sites": [["Ba", "4e", 0, 0.1437, 0.25], ["S", "8f", 0.1612, 0.353, 0.0221]], "relaxed_in": "r²SCAN+rVV10", "starting_structure": "a measured one from the Crystallography Open Database"}, "ground_state": {"method": "r²SCAN+rVV10", "program": "our DFT code", "energy_above_hull_meV_per_atom": 6, "magnetic_order": "none"}, "notes_on_the_results": {"notes": ["The remaining notes are on the crystal's structure and ground state.", "Learned potentials relaxed some other structures of this formula and put them higher, and DFT didn't calculate them, so one may still be lower."]}, "run_times": {"this_property": ["Our DFT code, r²SCAN+rVV10 single point with Bader charges (6 atoms, 240 k-points): 8 s on 4 vCPUs (AMD EPYC)."]}}